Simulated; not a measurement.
{"formula": "Ba2YSbO6", "space_group": "Fm-3m", "property": "effective masses", "method": {"name": "r²SCAN without spin–orbit coupling or phonons, as the bare bands' conductivity masses, averaged over each edge's carriers at 300 K", "program": "The DFT code and BoltzTraP2 26.3.1", "known_error": "In our tests against HSE06 with spin–orbit coupling, r²SCAN's mean masses were 8% off for the electrons of 12 semiconductors and 13% off for the holes of nine, which were mostly too light."}, "notes": ["The distance to the next band is the least at one k-point, among the states within 0.1 eV of the edge.", "The remaining notes are on the crystal's structure and ground state.", "The gap in r²SCAN is typically 20 to 30% too narrow, by our tests."], "values": {"electron_mass_mₑ": 0.44, "electron_density_of_states_mass_mₑ": 0.43, "effective_density_of_conduction_states_at_300_K_per_cm3": 7.2e+18, "conduction_bottom_at": "Γ", "distance_to_the_next_conduction_band_eV": 0.48, "hole_mass_mₑ": 2.2, "hole_density_of_states_mass_mₑ": 7.2, "effective_density_of_valence_states_at_300_K_per_cm3": 4.8e+20, "valence_top_at": "Γ", "distance_to_the_next_valence_band_eV": 0.0}, "structure": {"cell": {"a": 8.434}, "sites": [["Ba", "8c", 0.25, 0.25, 0.25], ["Y", "4a", 0, 0, 0], ["Sb", "4b", 0.5, 0.5, 0.5], ["O", "24e", 0.2639, 0, 0]], "relaxed_in": "r²SCAN", "starting_structure": "a calculated one from the Materials Project"}, "ground_state": {"method": "r²SCAN", "program": "dft", "energy_above_hull_meV_per_atom": 0, "magnetic_order": "none"}, "notes_on_the_results": {"notes": ["Three bands meet at the valence top."]}, "run_times": {"this_property": ["r²SCAN single point with band energies, 3 runs (10 atoms, 4×4×4 k-mesh): from 4 s (bands at 20 k-points) to 8 s (bands at 108 k-points) on 4 vCPUs (AMD EPYC), summing to 16 s.", "r²SCAN single point with band energies, 3 runs (10 atoms, 4×4×4 k-mesh): from 5 s (bands at 165 k-points) to 9 s (bands at 320 k-points) on 16 vCPUs, summing to 20 s.", "BoltzTraP2, band interpolation and Boltzmann transport (10 atoms, 4 bands, 279 irreducible k-points): 10 s on 4 vCPUs (AMD EPYC).", "Together these used 7.1 vCPU-minutes."]}}